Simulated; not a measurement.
{"formula": "Bi2MnTe4", "space_group": "R-3m", "property": "relaxed structure and ground state", "method": {"name": "BLYP", "program": "dft", "in_general": "The crystal is relaxed with density functional theory in a plane-wave PAW code, using BLYP, a GGA functional, with spin. DFT starts from a learned potential's guess (PET-MAD or PET-OMat) where that lies near the starting structure, and from the starting structure too where the guess goes far. A few collinear magnetic orders are tried wherever a moment survives, and the relaxation keeps the starting symmetry unless such an order lowers it. All this is at 0 K, for perfectly ordered crystals, without zero-point energy, spin–orbit coupling, a Hubbard U or long-range dispersion forces.", "caveats": ["Spin–orbit coupling, which is left out, may narrow or close this gap. In our tests on 266 insulators with bismuth, pooled over methods from PBE and r²SCAN to hybrids and G₀W₀, it took 0.45 eV off the gap in the median, and up to 1.7."]}, "caution": "Some of these results are doubtful; see the notes after them.", "values": {"volume_Å3_per_atom": 49.17, "density_g_per_cm3": 4.74, "formation_energy_eV_per_atom": -0.188, "band_gap_eV": 0.6, "least_direct_gap_eV": 0.77, "magnetic_order": "antiferromagnetic", "net_spin_moment_μB_per_formula_unit": 0.0, "largest_atomic_spin_moment_μB": 4.31}, "structure": {"cell": {"a": 4.464, "c": 59.834}, "sites": [["Bi", "6c", 0, 0, 0.3966], ["Mn", "3a", 0, 0, 0], ["Te", "6c", 0, 0, 0.0922], ["Te", "6c", 0, 0, 0.3073]], "relaxed_in": "BLYP", "starting_structure": "a measured one from the Crystallography Open Database", "before_relaxation": {"space_group": "R-3m", "cell": {"a": 4.334, "c": 40.91}, "sites": [["Bi", "6c", 0, 0, 0.4249], ["Mn", "3a", 0, 0, 0], ["Te", "6c", 0, 0, 0.1333], ["Te", "6c", 0, 0, 0.2944]]}}, "measured": ["The calculation began from the structure of COD 7210230 (Lee et al., CrystEngComm, 2013, doi:10.1039/c3ce40643a)."], "notes_on_the_results": {"notes": ["Relaxed Bi₂MnTe₄: space group R-3m, 7 atoms in the primitive cell, 49.17 Å³ per atom, 4.74 g/cm³", "Neighbours: Bi has 6 Te (3 at 3.11 and 3 at 3.41 Å) [BiTe₆ octahedron, angles 82 to 93°]. Mn has 6 Te at 3.01 Å [MnTe₆ octahedron, angles 84 to 96°]. Te1 has 3 Bi at 3.11 Å. Te2 has 3 Mn at 3.01 Å and 3 Bi at 3.41 Å.", "The strongest bonds, judged by their lengths, form layers.", "DFT ends in this structure both from the starting structure and from a learned potential's guess.", "Formation energy: −0.188 eV per atom, from rhombohedral Bi (space group R-3m), α-Mn (space group I-43m, taken as ferrimagnetic, unlike the real metal) and trigonal Te (space group P3_121).", "Magnetism: antiferromagnetic, with no net moment. Spins are opposed in 2/3 of the Mn–Mn pairs at 4.46 Å. The spins form alternating (101) layers, 3.9 Å apart. The moments within atomic spheres, whose radii are about 0.4 of each atom's shortest bond and so grow with it, are Mn ±4.31 μB.", "This is the lowest state found from seven collinear starts. On the structure relaxed from parallel spins, rougher runs with fewer k-points give the states these energies in meV per Mn, by the share of Mn–Mn pairs that are opposed: this order (2/3 at 4.46 Å and 1/3 at 20.11 Å), −12.6; 2/3 at 4.46 Å and 2/3 at 20.11 Å, −12.6; parallel, 0; none at 4.46 Å and all at 20.11 Å, 0.0. With each relaxed and with the full k-points, this state lies 13.5 meV per Mn below parallel spins.", "By our own fit to the orders' energies, the Mn–Mn pairs at 4.46 Å favour opposed spins, yet this order has 1/3 of them parallel. So a non-collinear order, which this search leaves out, may be lower.", "This order strains the crystal by up to 0.3% and shifts atoms by up to 0.03 Å, which is averaged out in the structure above. Before that averaging, Mn has 6 Te (4 at 2.99 and 2 at 3.04 Å).", "Band gap (BLYP): 0.60 eV, indirect. The least direct gap is 0.77 eV. That is in the zone of the magnetic cell, which is twice as large as the crystal's primitive cell and folds its bands. Spin–orbit coupling, which is left out, may narrow or close this gap. In our tests on 266 insulators with bismuth, pooled over methods from PBE and r²SCAN to hybrids and G₀W₀, it took 0.45 eV off the gap in the median, and up to 1.7."], "on_the_method": {"caveats": ["By our own fit to the orders' energies, the Mn–Mn pairs at 4.46 Å favour opposed spins, yet this order has 1/3 of them parallel. So a non-collinear order, which this search leaves out, may be lower.", "Its layers, chains or molecules are all but unbound in this functional, so its volume probably depends on where the relaxation stopped."]}}, "run_times": {"this_calculation": ["BLYP single point, 14 runs (spin-polarised): from 8 s (7 atoms, 49 k-points) to 47 s (14 atoms, 100 k-points, light settings) on 4 vCPUs, summing to 5.5 min.", "BLYP single point, 2 runs (14 atoms, spin-polarised, light settings): 10 s (64 k-points) and 10 s (100 k-points) on 16 vCPUs (AMD EPYC).", "BLYP relaxation, 6 runs (7 atoms, spin-polarised): from 16 s (49 k-points, 2 steps) to 9.5 min (100 k-points, 26 steps) on 4 vCPUs, summing to 19 min.", "BLYP relaxation, 3 runs (spin-polarised): from 14 s (7 atoms, 200 k-points, cell with vacuum, 3 steps) to 3.2 min (14 atoms, 100 k-points, cell with vacuum, 7 steps) on 16 vCPUs (AMD EPYC), summing to 3.7 min.", "BLYP single point with band energies, 2 runs (14 atoms, 100 k-points, spin-polarised, cell with vacuum): 31 s (bands at 32 k-points) and 43 s (bands at 73 k-points) on 16 vCPUs (AMD EPYC).", "Together these used 3.0 vCPU-hours."]}}